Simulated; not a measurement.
{"formula": "Sn2Ta2O7", "space_group": "Fd-3m", "property": "the gap, split-off energies, and Rashba and valley splittings of an insulator", "method": {"name": "a study of the band edges with spin–orbit coupling, starting from the crystal as relaxed in r²SCAN", "program": "dft", "settings": {"functional": "r2SCAN"}, "run_in": "r²SCAN with spin–orbit coupling", "as_run": ["The DFT code calculated the crystal again in r²SCAN with spin–orbit coupling, self-consistently and with no atom moved."], "in_general": "The DFT code finds the band edges self-consistently with spin–orbit coupling, on the ground state's structure. A Rashba or other linear coefficient is half the slope at which the spins' branches part, from where time reversal joins them. In r²SCAN, split-off energies lie typically 5% under the measurements in Carrier and Wei (arXiv:cond-mat/0403409). One giant Rashba splitting matches Sakano's photoemission (arXiv:1205.3005). The gaps are too narrow. The DFT code gives the levels and spins. Our own scripts take their differences and slopes, and take the crystal field out of a split-off energy by Hopfield's model."}, "notes": ["The DFT code calculated the crystal again in r²SCAN with spin–orbit coupling, self-consistently and with no atom moved.", "The crystal has an inversion, which with time reversal keeps every level twofold, so no band's spins are split."], "structure": {"origin_choice": 2, "cell": {"a": 10.629}, "sites": [["Sn", "16c", 0, 0, 0], ["Ta", "16d", 0.5, 0.5, 0.5], ["O", "8a", 0.125, 0.125, 0.125], ["O", "48f", 0.4377, 0.125, 0.125]], "relaxed_in": "r²SCAN", "starting_structure": "a calculated one from the Materials Project"}, "values": {"band_gap_with_spin–orbit_coupling_in_r²SCAN_in_eV": 1.6, "split-off_energy_of_the_valence_edge_in_r²SCAN_in_eV": null, "spin_splitting_at_the_valence_edge_in_r²SCAN_in_meV": 0, "linear_coefficient_of_the_valence_edge's_spin_splitting_in_r²SCAN_in_eV_Å": 0, "share_of_Rashba's_pattern_in_the_valence_edge's_spins_in_r²SCAN_in_%": 0, "share_of_the_valence_edge's_spins_on_one_axis_in_r²SCAN_in_%": null, "overall_share_of_the_valence_edge's_spins_on_one_axis_in_r²SCAN_in_%": null, "split-off_energy_of_the_conduction_edge_in_r²SCAN_in_eV": null, "spin_splitting_at_the_conduction_edge_in_r²SCAN_in_meV": 0, "linear_coefficient_of_the_conduction_edge's_spin_splitting_in_r²SCAN_in_eV_Å": 0, "share_of_Rashba's_pattern_in_the_conduction_edge's_spins_in_r²SCAN_in_%": 0, "share_of_the_conduction_edge's_spins_on_one_axis_in_r²SCAN_in_%": null, "overall_share_of_the_conduction_edge's_spins_on_one_axis_in_r²SCAN_in_%": null, "valley_splitting_of_the_valence_edge_in_r²SCAN_in_meV": 0}, "notes_on_the_results": {"notes": ["Band gap with the coupling: 1.60 eV, indirect, from L to Γ, against 1.65 eV without it. At the valence edge's k-point the direct gap is only 33 meV wider.", "Without the coupling, neither edge is a threefold level that lies clear of the other bands, so no split-off energy is given."]}, "run_times": {"this_calculation": ["r²SCAN+SOC single point with band energies (22 atoms, 3×3×3 k-mesh, with a search for the band edges over many further k-points): 9 s on 16 vCPUs (AMD EPYC)."]}}